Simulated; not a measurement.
{"formula": "LaZrTa3O11", "space_group": "C2", "property": "refractive index and optical absorption", "method": {"name": "r²SCAN by independent particles, moved to HSE06's gap, without excitons, local fields, phonons or spin–orbit coupling", "program": "dft", "known_error": "In our tests on 54 crystals with direct gaps over 1.2 eV, it missed the refractive index measured below the gap by 3% on average, while Abbe numbers were about a quarter too high, and absorption near the edge was often only half the measured."}, "notes": ["r²SCAN misplaces the f levels of La, so the transitions from or to them are unreliable.", "The onsets share the error of HSE06's gap. In our tests on 35 oxides of early transition metals to which it gave over 4 eV, HSE06's gap was always wider than the measured one, mostly an edge of absorption, by 1.0 eV on average.", "Coordinates of k are in the reciprocal axes of the conventional cell.", "The remaining notes are on the crystal's structure and ground state.", "In a wide-gap oxide of Ti, V, Nb, Ta, Mo or W, the gap in r²SCAN is typically 0 to 15% below the measured edge of absorption, by our tests.", "With spin–orbit coupling a gap in r²SCAN is usually too narrow, so it needn't be nearer the real one than the gap without."], "caution": "Some of these results are doubtful; see the notes after them.", "values": {"refractive_index_at_long_wavelengths": 2.08, "electronic_permittivity": 4.33, "refractive_index_at_589_nm": 2.13, "refractive_index_at_589_nm_by_polarisation": {"along b": 2.12, "along a": 2.13, "along c": 2.14}, "birefringence_at_long_wavelengths": 0.011, "birefringence_at_589_nm": 0.012, "abbe_number": 32, "onset_of_direct_absorption_at_1_per_μm_eV": 5.23, "onset_above_band_gap_eV": 0.26, "onset_of_direct_absorption_at_10_per_μm_eV": 5.48, "direct_absorption_at_589_nm_per_μm": 0, "efficiency_of_an_ideal_solar_cell_0.5_μm_thick_by_direct_absorption_percent": 0.0}, "structure": {"cell": {"a": 6.297, "b": 10.872, "c": 12.506, "beta": 90.22}, "sites": [["La", "2a", 0, 0, 0], ["La", "2b", 0, 0.3341, 0.5], ["Zr", "4c", 0.1778, 0.8473, 0.2485], ["Ta", "2a", 0, 0.3339, 0], ["Ta", "2b", 0, 0.9961, 0.5], ["Ta", "4c", 0.138, 0.1689, 0.2518], ["Ta", "4c", 0.1794, 0.4888, 0.2495], ["O", "4c", 0.0045, 0.0032, 0.7915], ["O", "4c", 0.0012, 0.3347, 0.2916], ["O", "4c", 0.0893, 0.1978, 0.0955], ["O", "4c", 0.0938, 0.1378, 0.4056], ["O", "4c", 0.1235, 0.5476, 0.7494], ["O", "4c", 0.1391, 0.7929, 0.7515], ["O", "4c", 0.1514, 0.4532, 0.0955], ["O", "4c", 0.1582, 0.8821, 0.4134], ["O", "4c", 0.2409, 0.8549, 0.085], ["O", "4c", 0.2459, 0.4813, 0.4047], ["O", "4c", 0.2513, 0.6623, 0.2512]], "relaxed_in": "r²SCAN", "starting_structure": "a calculated one from the Materials Project"}, "ground_state": {"method": "r²SCAN", "program": "dft", "energy_above_hull_meV_per_atom": 0, "magnetic_order": "none"}, "notes_on_the_results": {"notes": ["Every transition is moved up by 1.09 eV, which makes the least direct gap 5.07 eV, as in HSE06. The band gap in HSE06 is 4.96 eV, and without phonons nothing is absorbed between the two.", "The transition across r²SCAN's least direct gap, at a point near k = (0.03, 0, −0.34), is weak: its Kane energy 2|p|²/m is 0.10 eV, as a mean over polarisations. The first transition at that point whose mean Kane energy is 1 eV or more lies 0.91 eV higher.", "Some polarisation reaches 1 per μm at 5.10 eV, and at 5.28 eV all of them do, a spread of 0.18 eV. The first polarisation lies at 21° from c and the last along b, 90° apart.", "Up to 12 eV, the mean ε₂, smoothed, has peaks of 6.5 at 6.5 eV and 4.6 at 10.9 eV.", "Spin–orbit coupling, which is left out, narrows the least direct gap by 0.07 eV, and may move the onsets by as much."]}, "run_times": {"this_property": ["HSE06 single point with band energies (32 atoms, 18 k-points, bands at 6 k-points): 2.7 min on 16 vCPUs (Intel Xeon).", "r²SCAN single point with independent-particle optics, 2 runs (32 atoms, 42 k-points): 84 s (1 k-point for the optics, 119 empty bands) and 25 min (157 empty bands) on 4 vCPUs (Intel Xeon).", "Together these used 2.5 vCPU-hours."]}}